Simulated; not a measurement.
{"formula": "WFe3Pt12", "space_group": "P4/mmm", "property": "Bader charges", "method": {"name": "r²SCAN, with Bader's analysis of the density", "program": "our DFT code", "known_error": "In our tests on over 100 crystals, our DFT code's and VASP's mean charges of an element differed by 0.01 e in the median, and by about 0.3 e at most, in perchlorates, where our DFT code's match a calculation with all the electrons."}, "notes": ["Sites are numbered by element in the order of the structure's list, and are given only where an element's atoms differ by 0.05 e or more.", "A Bader charge is not an oxidation state: in a salt it's usually smaller, and in an alloy it also counts how the atoms share the space.", "Our own script averages the atoms' charges, and gives any maximum of the density on a bond between two like atoms of a non-metal or metalloid to those atoms.", "Electrons between the atoms, as in an electride, count as an atom's unless the density has a maximum there.", "The values leave out spin–orbit coupling.", "The remaining notes are on the crystal's structure and ground state.", "r²SCAN puts the magnetic metals Cr, Fe and Co too low in energy beside many of their compounds, so one that has been made can seem unstable, most of all where that element is among its competing phases.", "r²SCAN can give a metal moments that are too large, or that the real one lacks, and can choose the wrong order."], "structure": {"cell": {"a": 3.9, "c": 15.61}, "sites": [["W", "1a", 0, 0, 0], ["Fe", "1b", 0, 0, 0.5], ["Fe", "2g", 0, 0, 0.2576], ["Pt", "1c", 0.5, 0.5, 0], ["Pt", "1d", 0.5, 0.5, 0.5], ["Pt", "2h", 0.5, 0.5, 0.2503], ["Pt", "4i", 0, 0.5, 0.1239], ["Pt", "4i", 0, 0.5, 0.3758]], "relaxed_in": "r²SCAN", "starting_structure": "a calculated one from the Alexandria database"}, "values": {"mean_charges_e": {"W": 1.44, "Fe": 1.03, "Pt": -0.38}, "charges_of_unlike_sites_e": {"Pt1": -0.42, "Pt2": -0.35, "Pt3": -0.37, "Pt4": -0.39, "Pt5": -0.36}, "mean_basin_volumes_Å3": {"W": 12.3, "Fe": 9.7, "Pt": 16.3}}, "ground_state": {"method": "r²SCAN", "program": "our DFT code", "energy_above_hull_meV_per_atom": 17, "magnetic_order": "antiferromagnetic"}, "run_times": {"this_property": ["Our DFT code, r²SCAN single point with Bader charges (32 atoms, 324 k-points, spin-polarised): 4.3 min on 16 vCPUs (Intel Xeon)."]}}